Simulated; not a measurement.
{"what": "The passage of one In atom through monolayer 1T-TiS₂ with one S vacancy in the upper face.", "series": ["Metals through monolayer 1T-TiS₂ with one S vacancy in the upper face (the metal changes)", "In through openings in monolayer 1T-TiS₂ (the opening changes)", "In through sheets with one chalcogen vacancy in the upper face (the sheet changes)"], "method": "Plane-wave PAW DFT in our DFT code, with a smooth cutoff about 360 eV, Gaussian smearing of 0.05 eV, a dipole correction and a search for lower electronic states at each minimum and top. Structures, and every value that names no other method, are from r²SCAN+rVV10 on a shifted 2×2 k-mesh, at its own lattice constant. The values of HSE06+rVV10, rev-vdW-DF2, RPBE are single points at those structures, and not their own minima or saddles. HSE06's rVV10 has our DFT code's own fitted damping. RPBE has no dispersion. Each value under energies includes the change that r²SCAN+rVV10 gave on a shifted 4×4 k-mesh. The periodic cell is neutral, with one guest, and the sheet free-standing, with no substrate, metal film or field. Energies are static, with no zero-point or thermal terms, and with collinear spin and no spin–orbit coupling.", "search": "The learned potential PET-MAD-S 1.6 proposed the structures: it dropped the atom on up to ten spots of each face (or of one, where they're alike) and put it at 16 random places in the sheet, all within 2.6 Å of the defect's middle, and relaxed 15 ways through, of which 1 had its minima relaxed in DFT. The minima and tops given here were then relaxed in r²SCAN+rVV10, with every atom free and the cell fixed, the tops by a climbing elastic band. The atom was also dropped into the widest channel in r²SCAN+rVV10 itself. The path is the lowest over all those hops, which may be joined through copies by symmetry. Hops that looked far lower than the highest weren't climbed. No path was tried on which the atom stays behind in place of one of the sheet's, so a lower route may exist. The landings and the path were chosen on the coarser k-mesh. In choosing the deepest minimum, one more within 0.15 eV of the lowest was also compared on the finer one.", "lab_check": "The barriers are unchecked, as we found no measured one for a metal's passage through a known opening. Against related measurements, mostly on supported sheets or bulk crystals, r²SCAN+rVV10 missed two of our marks. Taking a top under the free atom's energy plus 0.3 eV as passable, it gave 4 of 5 reported outcomes (3 of them inferred with DFT's help), but not the only one that was blocked, Au at bilayer silica. For K on graphene it gave a binding 46% (0.46 eV) stronger, and a height just over 7% lower, than those on graphite, against marks of 25% and 7%. It met our marks on 6 bond lengths in graphene's holes (1.2% off on average; 4 are EXAFS fits of N-doped carbon powders) and on adatoms' sites and magnetism (5 of 6 right, but not Co's site).", "known_errors": "The search can miss a lower path or minimum. A second one, with other random starts and twice the effort, moved 5 of 58 random cases' barriers by over 0.1 eV: one down by 0.4 eV (53%), and four up by 8 to 14%. Another learned potential led DFT to a barrier over 0.1 eV lower in 2 of 27 (by 4 to 5%), and to such a deeper minimum in 1 of 28 (by 7% of its binding). Cells about twice as large moved 10 barriers by 0.05 eV on average (1.5% of their mean, but 45% of the smallest), and their binding energies by up to 7%, though the cases that depend most on the k-mesh weren't among them. In 4 cases VASP, on the same structures, differed by up to 0.02 eV in the barrier (at most 8%) and up to 0.13 eV in the binding energy (29% of that one).", "definitions": "A minimum counts if the guest has pulled none of the sheet's atoms from its place and lies within 3.4 Å of the defect's axis, or else only where no other was found. A landing is the lowest such one that an atom dropped from that side relaxed into, which can lie within the sheet, or at which the proposed paths stopped at over 1.9 Å from the middle on that side, if the way from there has the same top. A barrier is the path's top over that landing, so it leaves out the energy to get away again afterwards. The binding energy is the free atom's and the empty sheet's, less that of the deepest minimum that counts, which needn't lie on the path. A height is over the sheet's middle plane, as that lies about the atom. The solid metal is tetragonal In.", "empty_sheet": {"cell": "Ti16S31", "unstrained_lattice_constant_A": 3.411, "faces_are_alike": false, "widest_straight_channel_radius_to_the_nuclei_A": 1.9, "cell_moment_muB": {"r²SCAN+rVV10": 1.98, "HSE06+rVV10": 2.0, "rev-vdW-DF2": 1.12, "RPBE": 1.4}, "work_function_of_the_upper_face_eV": 5.68, "about": "This is the lowest form that was found from starts near the plain cut. One whose atoms have hopped to other sites could be lower.", "largest_move_as_the_opening_relaxed_A": 0.4}, "free_atom_moment_muB": {"r²SCAN+rVV10": 1.0, "HSE06+rVV10": 1.0, "rev-vdW-DF2": 1.0, "RPBE": 1.0}, "outcome": "A trap lies on the path, out of which the atom has to climb about 2.9 eV in r²SCAN+rVV10, more than the barrier from above.", "energies": {"barrier_from_above_eV": {"r²SCAN+rVV10": 2.58, "HSE06+rVV10": 2.63, "rev-vdW-DF2": 2.57, "RPBE": 2.57}, "barrier_from_below_eV": {"r²SCAN+rVV10": 2.86, "HSE06+rVV10": 2.9, "rev-vdW-DF2": 2.83, "RPBE": 2.88}, "binding_energy_eV": {"r²SCAN+rVV10": 2.96, "HSE06+rVV10": 3.02, "rev-vdW-DF2": 2.82, "RPBE": 2.32}, "top_over_the_free_atom_eV": {"r²SCAN+rVV10": -0.09, "HSE06+rVV10": -0.12, "rev-vdW-DF2": 0.01, "RPBE": 0.57}, "deepest_minimum_over_the_solid_metal_eV": {"r²SCAN+rVV10": -0.31}, "top_over_the_solid_metal_eV": {"r²SCAN+rVV10": 2.55}, "deepest_minimum_over_an_adatom_on_the_perfect_sheet_eV": {"r²SCAN+rVV10": 0.01, "HSE06+rVV10": -0.23, "rev-vdW-DF2": 0.08, "RPBE": 0.06}, "top_over_an_adatom_on_the_perfect_sheet_eV": {"r²SCAN+rVV10": 2.88, "HSE06+rVV10": 2.67, "rev-vdW-DF2": 2.91, "RPBE": 2.95}}, "agreement": {"barrier_from_above": "The 4 functionals span 0.06 eV (2% of r²SCAN+rVV10's value), and agree on the sign.", "binding_energy": "The 4 functionals span 0.70 eV (24% of r²SCAN+rVV10's value), and agree on the sign.", "top_over_the_free_atom": "The 4 functionals span 0.69 eV, and differ in sign."}, "landing_from_above": {"height_A": 2.89, "nearest_neighbours_A": {"S": [2.82, 2.83]}, "guest_hirshfeld_moment_muB": 0.04, "guest_bader_charge_e": 0.7, "largest_move_of_a_sheet_atom_A": 0.08, "cell_moment_muB": {"r²SCAN+rVV10": 3.0, "HSE06+rVV10": 3.0, "rev-vdW-DF2": 2.49, "RPBE": 2.9}, "work_function_of_the_upper_face_eV": 5.21}, "landing_from_below": {"height_A": -3.4, "nearest_neighbours_A": {"S": [2.84, 2.84, 2.85]}, "guest_hirshfeld_moment_muB": 0.0, "guest_bader_charge_e": 0.74, "largest_move_of_a_sheet_atom_A": 0.1, "cell_moment_muB": {"r²SCAN+rVV10": 3.0, "HSE06+rVV10": 3.0, "rev-vdW-DF2": 2.31, "RPBE": 2.74}, "work_function_of_the_upper_face_eV": 5.69}, "top_of_the_path": {"height_A": -2.27, "nearest_neighbours_A": {"S": [2.4, 2.4, 2.48]}, "guest_hirshfeld_moment_muB": 0.24, "guest_bader_charge_e": 1.11, "sheet_bonds_opened": ["S–Ti from 2.40 to 4.60 Å", "S–Ti from 2.40 to 4.59 Å"], "sheet_bonds_made": ["S–Ti from 4.01 to 2.28 Å"], "largest_move_of_a_sheet_atom_A": 1.96, "cell_moment_muB": {"r²SCAN+rVV10": 3.0, "HSE06+rVV10": 3.0, "rev-vdW-DF2": 0.69, "RPBE": 1.0}, "work_function_of_the_upper_face_eV": 5.48, "energy_of_bending_the_sheet_alone_eV": 3.8}, "path": {"about": "From above to below, in r²SCAN+rVV10, without the finer mesh. Energies count from the landing from above, and the images' include the smearing's entropy.", "steps": [{"minimum_eV": 0.0, "height_A": 2.89, "nearest_neighbours_A": {"S": [2.82, 2.83]}}, {"hop": "not climbed, as it looked far lower than the highest"}, {"minimum_eV": -0.29, "height_A": 3.52, "nearest_neighbours_A": {"S": [2.81, 2.83, 2.83]}}, {"hop": "climbed", "top_eV": 2.31, "images_height_A": [3.52, 3.66, 3.46, 2.8, 2.41, 1.94, 1.55, 1.02, 0.35], "images_eV": [-0.29, -0.08, -0.02, 0.01, 0.08, 1.78, 2.31, 2.1, 1.95], "images_cell_moment_muB": [3.0, 3.0, 3.0, 3.0, 3.0, 3.0, 3.0, 3.0, 3.0]}, {"minimum_eV": 1.95, "height_A": 0.35, "nearest_neighbours_A": {"S": [2.64, 2.64], "Ti": [2.88, 3.03, 3.03]}}, {"hop": "climbed", "top_eV": 2.58, "images_height_A": [0.35, -0.13, -0.91, -1.52, -2.27, -3.3, -3.5, -3.5, -3.49], "images_eV": [1.95, 2.04, 2.26, 2.3, 2.58, 1.98, 1.78, 0.31, -0.21], "images_cell_moment_muB": [3.0, 3.0, 5.0, 5.0, 3.0, 3.0, 3.0, 3.0, 3.0]}, {"minimum_eV": -0.21, "height_A": -3.49, "nearest_neighbours_A": {"S": [2.84, 2.84, 2.98], "Ti": [3.48]}}, {"hop": "not climbed, as it looked far lower than the highest"}, {"minimum_eV": -0.28, "height_A": -3.4, "nearest_neighbours_A": {"S": [2.84, 2.84, 2.85]}}], "crosses_this_far_from_the_axis_A": 1.3}, "structures": {"about": "Cartesian positions in Å, from r²SCAN+rVV10, of the guest and of 24 of the sheet's atoms about its way.", "cell": [[13.645, 0.0, 0.0], [-6.822, 11.817, 0.0], [0.0, 0.0, 17.0]], "empty": ["Ti -1.99 1.11 -0.25", "S -1.68 -0.97 -1.39", "S -1.72 2.87 1.35", "S -3.55 2.06 -1.51", "Ti 1.76 -4.97 0.07", "Ti -0.02 -2.27 -0.25", "S 1.62 -2.92 1.35", "S 0.01 -4.10 -1.51", "Ti 2.00 1.15 -0.21", "S 3.35 0.04 1.37", "S 1.65 -0.95 -1.35", "Ti 0.01 3.92 -0.02", "S 1.71 2.89 1.37", "S 0.00 1.90 -1.35", "Ti 3.41 -1.94 -0.01", "S 3.41 -3.95 -1.38", "S 3.56 2.05 -1.51", "S -3.34 0.03 1.36", "S -5.14 -0.99 -1.39", "Ti -1.76 -4.99 0.05", "S 0.00 -5.90 1.46", "Ti -3.42 -1.97 0.00", "S -1.64 -2.91 1.36", "S -3.42 -3.96 -1.38"], "landing_from_above": ["In 0.96 -0.56 2.80", "Ti -1.99 1.15 -0.24", "S -1.67 -0.96 -1.38", "S -1.70 2.86 1.37", "S -3.56 2.06 -1.50", "Ti 1.74 -5.02 0.04", "Ti -0.02 -2.29 -0.29", "S 1.64 -2.90 1.37", "S 0.00 -4.13 -1.53", "Ti 1.97 1.17 -0.28", "S 3.33 0.03 1.37", "S 1.65 -0.95 -1.36", "Ti 0.00 3.93 0.00", "S 1.69 2.85 1.36", "S -0.01 1.93 -1.38", "Ti 3.45 -1.99 -0.05", "S 3.42 -3.96 -1.38", "S 3.58 2.07 -1.53", "S -3.33 0.04 1.37", "S -5.14 -0.98 -1.38", "Ti -1.76 -5.01 0.05", "S 0.00 -5.90 1.47", "Ti -3.40 -1.96 0.00", "S -1.62 -2.89 1.36", "S -3.42 -3.95 -1.38"], "landing_from_below": ["In 0.00 0.00 -3.44", "Ti -2.01 1.16 -0.17", "S -1.65 -0.95 -1.32", "S -1.70 2.90 1.38", "S -3.54 2.05 -1.51", "Ti 1.76 -5.01 0.04", "Ti 0.00 -2.33 -0.17", "S 1.66 -2.93 1.38", "S 0.00 -4.10 -1.51", "Ti 2.01 1.17 -0.17", "S 3.36 0.03 1.38", "S 1.65 -0.95 -1.32", "Ti 0.00 3.99 0.04", "S 1.71 2.90 1.38", "S 0.00 1.91 -1.33", "Ti 3.45 -1.99 0.03", "S 3.42 -3.94 -1.40", "S 3.55 2.05 -1.51", "S -3.36 0.03 1.38", "S -5.12 -0.99 -1.40", "Ti -1.76 -5.01 0.04", "S 0.00 -5.92 1.44", "Ti -3.45 -1.99 0.03", "S -1.66 -2.93 1.38", "S -3.42 -3.94 -1.40"], "top_of_the_path": ["In 0.00 -1.79 -2.14", "Ti -2.04 1.16 -0.35", "S -2.16 -0.81 -1.76", "S -1.68 2.85 1.27", "S -3.63 2.13 -1.56", "Ti 2.08 -4.98 0.05", "Ti 0.00 -3.54 1.25", "S 2.08 -2.91 1.60", "S 0.00 -4.01 -1.01", "Ti 2.04 1.15 -0.35", "S 3.33 0.06 1.28", "S 2.15 -0.81 -1.76", "Ti 0.00 3.87 -0.14", "S 1.67 2.85 1.27", "S 0.00 1.81 -1.46", "Ti 3.61 -1.90 -0.08", "S 3.46 -3.90 -1.45", "S 3.63 2.13 -1.56", "S -3.33 0.06 1.29", "S -5.23 -0.89 -1.44", "Ti -2.09 -4.99 0.05", "S 0.00 -5.79 1.56", "Ti -3.59 -1.89 -0.08", "S -2.09 -2.91 1.61", "S -3.45 -3.90 -1.45"]}, "run_times": ["relaxation with r²SCAN+rVV10 in our DFT code (3 atoms): 6 s on 8 vCPUs (AMD EPYC).", "starting structures, relaxed by the learned potential PET-MAD-S 1.6 (47 atoms): 35 s on 4 vCPUs (AMD EPYC).", "r²SCAN+rVV10 relaxations in our DFT code, with searches for lower electronic states, 25 runs (47 to 48 atoms): 149 to 796 s each on 16 vCPUs (AMD EPYC, AMD EPYC 9755, Intel Xeon).", "a search for resting places and paths, by the learned potential PET-MAD-S 1.6 (48 atoms): 393 s on 8 vCPUs (AMD EPYC).", "r²SCAN+rVV10 climbing elastic band in our DFT code, with a search for lower electronic states at its top, 2 runs (48 atoms): 1,960 to 2,087 s each on 16 vCPUs (Intel Xeon).", "single points in our DFT code, with searches for lower electronic states, by r²SCAN+rVV10, rev-vdW-DF2, RPBE, 6 runs (1 to 48 atoms): 186 to 1,495 s each on 16 vCPUs (AMD EPYC, AMD EPYC 9755, Intel Xeon).", "HSE06+rVV10 single point in our DFT code, started from r²SCAN+rVV10's, with searches for lower electronic states, 3 runs (48 atoms): 35 to 73 s each on one H100.", "single points in our DFT code, with searches for lower electronic states, by r²SCAN+rVV10 (47 atoms): 232 s on 16 vCPUs (AMD EPYC).", "HSE06+rVV10 single point in our DFT code, started from r²SCAN+rVV10's, with searches for lower electronic states, 2 runs (1 to 47 atoms): 35 to 37 s each on one H200.", "r²SCAN+rVV10 relaxation of the solid metal in our DFT code (1 atoms): 25 s on 8 vCPUs (AMD EPYC)."]}